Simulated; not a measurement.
{"formula": "Zr3AlN", "space_group": "Cmcm", "property": "orbital make-up of the electronic states", "method": {"name": "r²SCAN, with Löwdin's projections of the states", "program": "our DFT code", "known_error": "In our tests on 61 crystals, our DFT code and VASP agreed within 0.05 eV on a centre and 1 point on a share nine times in ten, but another choice of orbitals often changes a share by 10 to 60% of itself, and typically moves a centre by 0.1 eV, or by 0.3 for an early metal's d and 0.7 for a metal's p."}, "notes": ["Our DFT code projects the states on free atoms' orbitals, made orthogonal by Löwdin's method, and our own script averages over energy, so counts and shares are approximate.", "A shell's centre is the mean energy of the middle 80% of its filled states, over all its element's atoms, and its marks are the means around their 10% and 90% points. Its count includes its share of the bonds, so a formally empty shell has one too.", "What a shell has below the lowest energy that is counted, as in the 2s bands of N, O and F, is left out, so its count can be short.", "Energies are from the Fermi level, and states are counted down to −12 eV. A shell may have gaps between its marks, so its centre is a mean and needn't be a level. Weight in a distant band can pull a mark far out, and the centre too.", "Densities of states are of both spins, and are converged to about 5%, except beside narrow peaks and in dips. Those at the Fermi level are averaged over about 0.1 eV, so beside a steep edge they take in its tail.", "The rest of the states lies in shells that aren't named, such as most elements' outer s, or in no orbital, as between the atoms. Most metals' empty p shells aren't projected on, so their neighbours' counts and shares take in part of that weight."], "structure": {"cell": {"a": 3.37, "b": 11.539, "c": 8.996}, "sites": [["Zr", "4c", 0, 0.0451, 0.25], ["Zr", "8f", 0, 0.3733, 0.0423], ["Al", "4c", 0, 0.7474, 0.25], ["N", "4a", 0, 0, 0]], "relaxed_in": "r²SCAN", "starting_structure": "a calculated one from the Materials Project"}, "values": {"filled_shells": {"Zr 4d": {"electrons_per_atom": 2.9, "centre_eV": -1.99, "lower_mark_eV": -5.2, "upper_mark_eV": -0.3}, "Al 3p": {"electrons_per_atom": 2.4, "centre_eV": -1.95, "lower_mark_eV": -4.2, "upper_mark_eV": -0.7}, "N 2p": {"electrons_per_atom": 4.0, "centre_eV": -4.78, "lower_mark_eV": -5.7, "upper_mark_eV": -3.4}}, "states_at_the_fermi_level_per_eV_per_atom": 0.51, "mean_states_per_eV_per_atom_in_ranges_from_the_fermi_level": {"−1.5 to 0 eV": 0.72, "−0.3 to 0 eV": 0.7, "0 to 0.3 eV": 0.42, "0 to 1.5 eV": 0.5}, "shares_at_the_fermi_level_percent": {"Zr 4d": 84, "Al 3p": 8, "N 2p": 2, "the rest": 7}, "states_at_the_fermi_level_per_eV_per_atom_of_its_element": {"Zr 4d": 0.72, "Al 3p": 0.2, "N 2p": 0.043}}, "ground_state": {"method": "r²SCAN", "program": "our DFT code", "energy_above_hull_meV_per_atom": 0, "magnetic_order": "none"}, "notes_on_the_results": {"notes": ["Within 1.5 eV of the Fermi level the density of states, per eV and atom and averaged over about 0.1 eV, is highest (0.97) at −1.40 eV. It stays above half of that from −2.28 to +0.03 eV. Within 1.5 eV of the Fermi level it is lowest (0.37) at +0.30 eV."]}, "run_times": {"this_property": ["Our DFT code, r²SCAN single point with density of states (10 atoms, 484 k-points, 3,200-point k-mesh for the density of states): 18 s on 16 vCPUs (AMD EPYC)."]}}